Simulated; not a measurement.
{"formula": "In4AsP3", "space_group": "P-43m", "property": "a dopant's or impurity's charge states, levels and formation energy", "of": {"defect": "interstitial O"}, "series": ["Guests between the atoms in In4AsP3 (P-43m)", "O between the atoms in different crystals"], "results": {"r²SCAN+rVV10": {"method": {"name": "r²SCAN+rVV10 supercell at one k-point, searched from several starting structures in PBEsol, with more supplied afterwards, corrected for its size, and set against HSE06's band edges, with the energies of the states that are stable or nearly so from a larger supercell of 96 atoms at four k-points", "program": "VASP 6.6.1 for the supercells and the alignment of the band edges, and our DFT code for the host's permittivities, gap in HSE06 and competing phases, with our own scripts for the search, the relaxations and the size correction", "known_error": "As it's run here, against 10 measured levels of interstitials (all in Si or Ge), this method was 0.08 eV off on average, or 7% of the gap (18% at worst), where guessing mid-gap is 27% off. Any that it didn't find in the gap (2) count as at its edge. That passed our mark. The tests of the method as it's run here weren't blind: the calculation, and our rules for which values count, were refined after results on those cases had been seen, though nothing was fitted to them. Formation energies were checked only for 8 interstitial 3d metals in Si, and were 0.43 eV (16%) from measured ones on average, and mostly too low.", "formation_energies": "They are VASP's, all raised by 0.09 eV, which is our DFT code's difference from it on single points at a charge of 0, each with its own elements. That is because VASP's PAW files here are lighter."}, "values": {"host_band_gap_in_HSE06_eV": 1.15, "stable_charges": [0], "transition_levels": [], "formation_energy_with_fermi_level_at_valence_band_top_eV": {"+2": 2.03, "+1": 1.96, "0": 1.9, "-2": 4.29}, "formation_energy_with_fermi_level_in_mid_gap_eV": 1.9, "growth_for_these_energies": {"favours_the_defect": "most", "chemical_potentials_from_elements_at_0_K_eV": {"O": -3.27}, "in_equilibrium_with": ["solid InP from the Materials Project", "solid InPO₄ from the Materials Project"]}}, "bader_charges": {"method": "Bader's partition of r²SCAN+rVV10's density in our DFT code, on VASP's structures and spins, in units of e. They are usually much smaller than formal charges.", "by_the_cell's_charge": {"0": {"guest": -1.48, "nearest_neighbours": [{"element": "P", "count": 1, "mean_charge": 0.34, "in_the_perfect_crystal": -0.96}]}}}, "second_code": {"method": "Our DFT code repeated the stable states in r²SCAN+rVV10 as single points on VASP's structures and spins, with its own PAW files and its own energies of the elements. It then searched each for a lower electronic state, with the spin free and the atoms held. The structures, the band edges, any change in a larger supercell and any hydrogen-like estimate are taken from the first calculation, so those aren't checked.", "formation_energy_from_the_elements_in_mid_gap": {"VASP_eV": -1.47, "dft_eV": -1.38, "difference_as_percent": 6.1}, "search_by_charge": {"0": "It found no state more than 0.05 eV lower."}}}, "HSE06": {"method": {"name": "HSE06 supercell at one k-point, with the atoms relaxed from where r²SCAN+rVV10 left them after a search in PBEsol, and from the structures that were supplied afterwards, and corrected for its size, with r²SCAN+rVV10's changes of energy in a larger supercell of 96 atoms at four k-points", "program": "Our DFT code, after the semilocal runs in VASP 6.6.1, with our own scripts for the search, the relaxations and the size correction", "known_error": "As it's run here, against 9 measured levels of interstitials (all in Si or Ge), this method was 0.13 eV off on average, or 12% of the gap (28% at worst), where guessing mid-gap is 26% off. Any that it didn't find in the gap (2) count as at its edge. That missed our pass mark, since it lacked over a fifth of the levels. It gave no value for 1 more. The tests of the method as it's run here weren't blind: the calculation, and our rules for which values count, were refined after results on those cases had been seen, though nothing was fitted to them."}, "values": {"host_band_gap_eV": 1.15, "stable_charges": [0], "transition_levels": []}}, "DD-RSH-CAM": {"method": {"name": "DD-RSH-CAM supercell at one k-point, with the atoms relaxed from where r²SCAN+rVV10 left them after a search in PBEsol, and from the structures that were supplied afterwards, and corrected for its size, with r²SCAN+rVV10's changes of energy in a larger supercell of 96 atoms at four k-points", "program": "Our DFT code, after the semilocal runs in VASP 6.6.1, with our own scripts for the search, the relaxations and the size correction", "known_error": "As it's run here, against 9 measured levels of interstitials (all in Si or Ge), this method was 0.23 eV off on average, or 20% of the gap (54% at worst), and mostly too high, where guessing mid-gap is 26% off. Any that it didn't find in the gap (2) count as at its edge. That missed our pass mark, since it lacked over a fifth of the levels. It gave no value for 1 more. The tests of the method as it's run here weren't blind: the calculation, and our rules for which values count, were refined after results on those cases had been seen, though nothing was fitted to them."}, "values": {"host_band_gap_eV": 1.18, "stable_charges": [2, 0], "transition_levels": [{"charges": "+2/0", "above_valence_band_eV": 0.02, "below_conduction_band_eV": 1.16}]}}}, "agreement": "The functionals r²SCAN+rVV10, HSE06 and DD-RSH-CAM disagree on whether this defect can turn positive (a donor level): in r²SCAN+rVV10 and HSE06 it is stable at a charge of 0; in DD-RSH-CAM at +2 and 0. A level counts here however deep it is, and needn't dope the crystal. No level has a value in two of them. These results aren't independent: they share the structures that were supplied, the hybrids otherwise start from r²SCAN+rVV10's structures and spins, or from each other's, and try no other charge, and r²SCAN+rVV10 takes HSE06's band edges.", "formation_energy_from_the_elements_in_mid_gap": {"about": "The guest comes from its element at 0 K, and any atom that it replaces returns to its own, so no compound limits their chemical potentials. The Fermi level is in the middle of HSE06's gap, and each method has its own lowest charge there. The elements have r²SCAN's structures and magnetic orders in each method, but for weak moments and moves worth under 0.05 eV, and any change that r²SCAN found in a larger supercell is added in each. Unless it's noted otherwise, the r²SCAN and rev-vdW-DF2 values are VASP's, shifted by our DFT code's difference from it on single points in r²SCAN. The HSE06 value comes from the same code and supercells as its levels, with no dispersion forces. The rev-vdW-DF2 value comes from single points in VASP on r²SCAN's structures and spins, at each charge within 0.5 eV of the lowest in r²SCAN. HSE06's and rev-vdW-DF2's formation energies haven't been checked against measurements.", "r²SCAN+rVV10": {"program": "VASP, shifted towards our DFT code", "charge": 0, "energy_eV": -1.38}, "HSE06": {"program": "our DFT code", "charge": 0, "energy_eV": -1.15, "by_charge_with_fermi_level_at_valence_band_top_eV": {"0": -1.15}}, "rev-vdW-DF2": {"program": "VASP, shifted towards our DFT code", "charge": 0, "energy_eV": -1.31}, "agreement": {"on_the_sign": "they agree", "spread_eV": 0.23, "spread_as_percent_of_the_mean_size": 18}}, "explaining_quantities": {"about": "These are for the first supercell, and the charges that came out stable, except those whose energy is only an estimate. Each functional relaxes from the last one's structure, and stops once it's predicted to gain under 8 meV more (16 in r²SCAN, after its first step), so distances may be a few hundredths of an Å off its own minimum, or still the last one's. One k-point can split bonds that should be equal, by as much as 6% for a soft centre in a narrow gap, and so a splitting of that size doesn't show a real distortion. A guest's move off its site may be false too. Orbitals are Kohn–Sham ones at the supercell's one k-point, which misses the band edges, and count from that functional's own valence-band top with no correction for the cell's charge, so they aren't transition levels. The nearest atoms needn't all be bonded.", "host_band_edges_on_r²SCAN+rVV10's_structure_with_the_mean_potentials_aligned": {"r²SCAN+rVV10": {"valence_band_top_eV": 0.0, "conduction_band_bottom_eV": 0.81}, "HSE06": {"valence_band_top_eV": -0.21, "conduction_band_bottom_eV": 0.93}}, "host_static_permittivity_in_r²SCAN_principal_values": [13.2, 13.2, 13.2], "r²SCAN+rVV10": {"moments_and_shares": "within VASP's atomic spheres", "by_charge": {"0": {"nearest_atoms_Å": {"P": [1.59], "In": [2.09, 2.95], "As": [3.24]}, "largest_move_of_a_host_atom_Å": 0.57, "the_cell's_moment_μB": 0, "highest_filled_orbital": {"eV": -0.37, "percent_on_the_guest": 18}, "lowest_empty_orbital": {"eV": 2.08, "percent_on_the_guest": 1}}}}, "HSE06": {"moments_and_shares": "Hirshfeld's and Voronoi's, in our DFT code", "by_charge": {"0": {"nearest_atoms_Å": {"P": [1.58], "In": [2.05, 2.94], "As": [3.28]}, "largest_move_of_a_host_atom_Å": 0.54, "the_cell's_moment_μB": 0, "highest_filled_orbital": {"eV": -0.45, "percent_on_the_guest": 10}, "lowest_empty_orbital": {"eV": 2.51, "percent_on_the_guest": 1}}}}, "DD-RSH-CAM": {"moments_and_shares": "Hirshfeld's and Voronoi's, in our DFT code", "by_charge": {"+2": {"nearest_atoms_Å": {"P": [1.61], "In": [2.23, 2.26], "As": [3.18]}, "largest_move_of_a_host_atom_Å": 1.2, "the_cell's_moment_μB": 0, "highest_filled_orbital": {"eV": -0.57, "percent_on_the_guest": 3}, "lowest_empty_orbital": {"eV": 1.78, "percent_on_the_guest": 1}}, "0": {"nearest_atoms_Å": {"P": [1.56], "In": [2.02, 2.94], "As": [3.28]}, "largest_move_of_a_host_atom_Å": 0.52, "the_cell's_moment_μB": 0, "highest_filled_orbital": {"eV": -0.46, "percent_on_the_guest": 8}, "lowest_empty_orbital": {"eV": 2.56, "percent_on_the_guest": 1}}}}}, "structure": {"host": {"relaxed_in": "r²SCAN+rVV10", "relaxed_by": "our DFT code", "cell": {"a": 5.934}, "sites": [["In", "4e", 0.2539, 0.2539, 0.2539], ["As", "1a", 0, 0, 0], ["P", "3c", 0, 0.5, 0.5]], "starting_structure": "an ordered model of a disordered alloy, made by putting other elements into a structure from the Materials Project or the Crystallography Open Database and relaxing it with the learned potential PET-OMat"}, "defect_in_r²SCAN+rVV10": {"supercell_vectors_Å": [[-5.934, -5.934, 5.934], [-5.934, 5.934, 5.934], [-5.934, 0.0, -11.868]], "the_16_nearest_atoms_from_the_guest_by_charge_Å": {"0": [["P", 1.32, -0.6, 0.65], ["In", -0.5, 1.49, -1.38], ["In", -0.13, -2.09, 2.08], ["As", -1.76, -0.34, -2.7], ["P", -1.79, 2.75, 0.38], ["In", 2.73, -1.9, -1.04], ["In", 2.71, 1.16, 1.89], ["P", -1.65, -3.33, 0.42], ["As", -1.68, -0.39, 3.34], ["In", -3.12, -1.82, -1.04], ["In", -3.15, 1.14, 1.81], ["P", 1.33, 2.67, -2.62], ["P", 1.31, -3.34, -2.59], ["P", 1.24, 2.63, 3.37], ["In", -0.15, -1.87, -4.08], ["In", -0.2, 4.1, 1.86]]}}}, "notes": {"on all the methods": ["Charges from +2 to −4 were calculated, in a supercell of 48 atoms whose images lie 10.3 Å apart. There, at one mean-value k-point, away from Γ, VASP relaxed 83 defect structures with PBEsol, and then, with r²SCAN+rVV10, the best at each charge that the defect held. A relaxation stops, often at its first step in the second functional, once it is predicted to gain under 4 meV more in the first or 8 meV in the second (16 after its first step), and that gain is counted. One that runs out of steps may have up to 50 meV left. The size correction (after Kumagai and Oba) uses a static permittivity of 13.2. Of the structures in PBEsol, 36 began from random places, at charges of +1, 0 and −2, and one of these came to no usable end. Where PBEsol left other forms near the best there, the lowest few were relaxed in r²SCAN+rVV10 too. Last, eight in PBEsol began from the best structure of a nearby charge. That stage, with its finds carried to nearby charges, lowered the first supercell's own state by 0.08 eV at 0. Since the first supercell's size can decide between close structures, three more of them, at a charge of 0, were relaxed in r²SCAN+rVV10 in a larger one too. No clearly lower state came of that. After all that, two more structures were supplied, since other runs of ours suggested a lower state or a further stable charge. At +2 and +1 there were two that we had reached by relaxations, at this charge or others, from a structure that our searches by DFT had found for another guest in this crystal. Each was relaxed in r²SCAN+rVV10 in the first supercell and, if it was sound there, in the larger one, which decides. That lowered r²SCAN+rVV10's own state by 0.52 eV at +2 and 0.11 eV at +1. Each form that we had reached so was also tried in PBEsol at any nearby charge where it seemed promising, and only the best were supplied.", "But for what was supplied, only its likeliest places and some random ones were calculated, so a lower one may have been missed.", "A guest that takes a host atom's site, and leaves that atom between the others, can count as this defect too, but the search often misses such forms. The values aren't compared with those of the two as separate defects, which may cost less.", "Only the nearest neighbours are listed, so longer bonds may be left out.", "Every value leaves out spin–orbit coupling, which in r²SCAN+rVV10 narrows the host's gap by 0.05 eV (6%).", "The host was relaxed with its symmetry kept. On a coarser k-mesh that both codes took, VASP's gap with the supercell's PAW files differs from our DFT code's in HSE06 by −0.004 eV (−0.3%), and in DD-RSH-CAM by −0.033 eV (−2.8%).", "DD-RSH-CAM's share of exact exchange comes from the electronic permittivity in r²SCAN, and wasn't made self-consistent. Fitted to the screening in the random-phase approximation on r²SCAN's bands, its inverse range is 1.20 Å⁻¹.", "The search can still miss a lower structure. In 91 settled defects of a random sample, twelve further random starting structures at each charge that they held lowered the least energy at some Fermi level by over 0.1 eV in 11, in r²SCAN's first supercell. The median of those falls was 0.4 eV (17% of the gap), and the largest 1.9 eV. Counting unstable charges too, 27 of 424 states fell by over 0.1 eV. This record's values include no such further random structures.", "At a charge of 0, the stage with random starts replaced the search's earlier state, for a gain of under 0.5 eV. That earlier state may not have gone on to any larger supercell or hybrid, where it could be the lower. ", "To scale any error here, 0.1 eV is 8.7% of this crystal's gap in HSE06. The tests and other runs of ours that the methods' notes cite mostly used earlier builds of the programs."], "on r²SCAN+rVV10": ["Aligned by the mean electrostatic potential, HSE06's valence-band top lies 0.21 eV below r²SCAN+rVV10's, and its conduction-band bottom 0.12 eV above r²SCAN+rVV10's, whose gap is 0.81 eV with the supercell's settings. Unless it is said below, a deep level stays put while those edges move, so its depth changes by that edge's shift.", "With r²SCAN+rVV10, VASP also relaxed the states that are stable or nearly so in a larger supercell, of 96 atoms whose images lie 14.5 Å apart, and corrected them likewise. That changed their energies by −0.09 eV at +2, −0.06 eV at +1, −0.02 eV at 0 and +0.01 eV at −2. In that cell they and the perfect crystal were last relaxed with four k-points in place of one, which by itself changed their energies by up to 0.12 eV. One more state was run in that cell, but at a charge of +1, a carrier that was held in the first cell didn't stay localised there by our test, which can be too strict, so its energy is less sure. The results include those changes, while the structures are the first cell's. Any other charge takes the change of the nearest one that was repeated. Counting from the valence-band top, the first cell alone gave no level in the gap.", "The defect is neutral at every Fermi level, with no level in the gap. No positive state was found to be stable in the gap (though the crossing (+1/0) lies only 0.07 eV inside the valence band). No negative state was found to be stable in the gap (though the crossing (0/−2) lies only 0.05 eV inside the conduction band).", "At a charge of 0, it has 1 P at 1.59 Å.", "At a charge of −2 it or the atoms near it can rearrange, but the best such structure that was found misses being stable by 0.10 eV where it comes nearest: it has 4 In at 2.22 Å.", "These energies put the crystal 4 meV per atom above its competing phases of other formulas, which is within the functional's error, so it is taken as level with them, which narrows the chemical potentials' range or fixes them. From its element at 0 K, whatever else that would form, it costs 3.27 eV less.", "With the Fermi level at the valence-band top, the formation energy is 10.46 eV at a charge of −4. By these runs that charge is never stable, and in a larger cell the defect may not keep it.", "O₂ is taken as no richer than at 1000 K and 1 bar, and all else is at 0 K.", "The chemical potentials rest on energies at 0 K in r²SCAN+rVV10, by our DFT code, of the elements, the host and any competing phases, each relaxed within its symmetry and searched for lower magnetic states in small cells. Those phases were picked from lists of known and predicted crystals by earlier calculations and learned potentials' estimates, so one may have been missed. Unmeasured cells that seem to be only the host with a little of the guest weren't counted."], "on HSE06": ["Our DFT code then relaxed the perfect cell and eight of the defect's structures in HSE06, on the same lattice but without dispersion forces. The perfect cell's atoms hardly moved. The valence-band top and the gap of 1.15 eV are HSE06's by our DFT code for the crystal's own cell, whose atoms were relaxed likewise, but on a k-mesh and with its symmetry kept. That hardly changed the gap.", "At each structure's end our DFT code searched for a lower electronic state, with the net spin free. The atoms were held in that search, so it can miss a state that is lower only once they have moved. For the states that count it found none more than 0.03 eV lower.", "Last, this hybrid relaxed the defect straight from each supplied structure. At +2 and +1 that gave the state that counts, whose gain on relaxing is from there.", "With r²SCAN+rVV10, VASP also relaxed the states that are stable or nearly so in a larger supercell, of 96 atoms whose images lie 14.5 Å apart, and corrected them likewise. That changed their energies by −0.09 eV at +2, −0.06 eV at +1, −0.02 eV at 0 and +0.01 eV at −2. In that cell they and the perfect crystal were last relaxed with four k-points in place of one, which by itself changed their energies by up to 0.12 eV. One more state was run in that cell, but at a charge of +1, a carrier that was held in the first cell didn't stay localised there by our test, which can be too strict, so its energy is less sure. HSE06 wasn't run in that cell, and its energies at those charges are given the same changes. Any other charge takes the change of the nearest one that was repeated.", "The defect is neutral at every Fermi level, with no level found in the gap. No positive state was found to be stable in the gap (though the crossing (+2/0) lies only 0.01 eV inside the valence band). No negative state was found to be stable in the gap (though the crossing (0/−2) lies only 0.23 eV inside the conduction band).", "Counting from the valence-band top, the study from r²SCAN+rVV10's energies, in the same gap, has no level in the gap.", "At a charge of 0, it has 1 P at 1.58 Å.", "At a charge of +2 it can rearrange, but the best such structure that was found misses being stable by 0.02 eV where it comes nearest: it has 1 P at 1.64 Å, and one As atom has moved 1.2 Å towards it.", "The defect's own relaxation in HSE06 gained 0.01 eV at +2, 0.03 eV at +1, 0.04 eV at 0, 0.03 eV at −1, 0.00 eV at −2 and 0.01 eV at −4."], "on DD-RSH-CAM": ["Our DFT code then relaxed the perfect cell and eight of the defect's structures in DD-RSH-CAM, on the same lattice but without dispersion forces. The perfect cell's atoms hardly moved. The valence-band top and the gap of 1.18 eV are DD-RSH-CAM's by our DFT code for the crystal's own cell, whose atoms were relaxed likewise, but on a k-mesh and with its symmetry kept. That hardly changed the gap. DD-RSH-CAM's share of exact exchange falls from 100% at short range to 10% at long range, which is the inverse of the crystal's electronic permittivity, and is half way between at 0.4 Å.", "At each structure's end our DFT code searched for a lower electronic state, with the net spin free. The atoms were held in that search, so it can miss a state that is lower only once they have moved. For the states that count it found none more than 0.03 eV lower.", "Last, this hybrid relaxed the defect straight from each supplied structure. At +2 and +1 that gave the state that counts, whose gain on relaxing is from there.", "With r²SCAN+rVV10, VASP also relaxed the states that are stable or nearly so in a larger supercell, of 96 atoms whose images lie 14.5 Å apart, and corrected them likewise. That changed their energies by −0.09 eV at +2, −0.06 eV at +1, −0.02 eV at 0 and +0.01 eV at −2. In that cell they and the perfect crystal were last relaxed with four k-points in place of one, which by itself changed their energies by up to 0.12 eV. One more state was run in that cell, but at a charge of +1, a carrier that was held in the first cell didn't stay localised there by our test, which can be too strict, so its energy is less sure. DD-RSH-CAM wasn't run in that cell, and its energies at those charges are given the same changes. Any other charge takes the change of the nearest one that was repeated.", "As the Fermi level rises through the gap, the defect's charge goes from +2 to 0. (+2/0) lies 0.02 eV above the valence-band top and 1.16 eV below the conduction-band bottom. It takes more than one electron at once (negative U), and there the charge +1 lies 0.11 eV higher. No negative state was found to be stable in the gap (though the crossing (0/−2) lies only 0.22 eV inside the conduction band).", "Counting from the valence-band top, the study from r²SCAN+rVV10's energies, in HSE06's gap of 1.1 eV, has no level in the gap.", "At a charge of 0, it has 1 P at 1.56 Å. At a charge of +2, it has 1 P at 1.61 Å, and one As atom has moved 1.2 Å towards it.", "At a charge of −2 it can rearrange, but the best such structure that was found misses being stable by 0.45 eV where it comes nearest: it has 4 In at 2.21 Å.", "The defect's own relaxation in DD-RSH-CAM gained 0.03 eV at +2, 0.05 eV at +1, 0.05 eV at 0, 0.05 eV at −1, 0.02 eV at −2 and 0.03 eV at −4.", "That near the valence-band top, and at so high a charge, (+2/0) may not lie in the gap at all, given the error of the correction for the cell's size."]}, "run_times": ["HSE06 single point, with a search for lower states, in our DFT code (48 atoms): 827 s on 8 vCPUs (Intel Xeon).", "HSE06 relaxation, with a search for lower states, in our DFT code, 7 runs (48 to 49 atoms): 422 to 1,810 s each on 8 vCPUs (AMD EPYC, Intel Xeon).", "HSE06 band edges of the host in our DFT code, 2 runs (8 atoms): 12 to 28 s each on 16 vCPUs (AMD EPYC, Intel Xeon).", "HSE06 relaxation of the host's own cell in our DFT code (8 atoms): 31 s on 8 vCPUs (Intel Xeon).", "DD-RSH-CAM single point, with a search for lower states, in our DFT code (48 atoms): 925 s on 8 vCPUs (Intel Xeon).", "DD-RSH-CAM relaxation, with a search for lower states, in our DFT code, 7 runs (48 to 49 atoms): 460 to 2,794 s each on 8 vCPUs (AMD EPYC, Intel Xeon).", "DD-RSH-CAM band edges of the host in our DFT code, 2 runs (8 atoms): 24 to 41 s each on 16 vCPUs (Intel Xeon).", "DD-RSH-CAM relaxation of the host's own cell in our DFT code (8 atoms): 18 s on 8 vCPUs (AMD EPYC).", "HSE06 relaxation, with a search for lower states, in our DFT code, 2 runs (49 atoms): 16 to 23 s each on one H100.", "DD-RSH-CAM relaxation, with a search for lower states, in our DFT code, 2 runs (49 atoms): 24 to 53 s each on one H100.", "HSE06 single point of a reference in our DFT code (2 atoms): 10 s on 8 vCPUs (AMD EPYC).", "r²SCAN+rVV10 single point, with a search for lower states, in our DFT code, 2 runs (48 to 49 atoms): 118 to 127 s each on 8 vCPUs (Intel Xeon).", "r²SCAN+rVV10 single point of a reference in our DFT code (2 atoms): 19 s on 8 vCPUs (AMD EPYC)."]}